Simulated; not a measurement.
{"formula": "Na3TaSe2S2", "space_group": "Fmm2", "property": "orbital make-up of the electronic states", "method": {"name": "r²SCAN+rVV10, with Löwdin's projections of the states", "program": "our DFT code", "known_error": "In our tests on 61 crystals, our DFT code and VASP agreed within 0.05 eV on a centre and 1 point on a share nine times in ten, but another choice of orbitals often changes a share by 10 to 60% of itself, and typically moves a centre by 0.1 eV, or by 0.3 for an early metal's d and 0.7 for a metal's p."}, "notes": ["Our DFT code projects the states on free atoms' orbitals, made orthogonal by Löwdin's method, and our own script averages over energy, so counts and shares are approximate.", "A shell's centre is the mean energy of the middle 80% of its filled states, over all its element's atoms, and its marks are the means around their 10% and 90% points. Its count includes its share of the bonds, so a formally empty shell has one too.", "Energies are from the valence-band top, and states are counted down to −17 eV. A shell may have gaps between its marks, so its centre is a mean and needn't be a level. Weight in a distant band can pull a mark far out, and the centre too.", "The shares of the highest filled and the lowest empty state are means over any states that are degenerate with them. Those within 0.3 eV can differ, since a flatter band nearby can outweigh that state.", "The rest of the states lies in shells that aren't named, such as most elements' outer s, or in no orbital, as between the atoms. Most metals' empty p shells aren't projected on, so their neighbours' counts and shares take in part of that weight.", "These states are calculated without spin–orbit coupling, which would split Se 4p and Ta 5d.", "The remaining notes are on the crystal's structure and ground state.", "The gap in r²SCAN+rVV10 is typically 20 to 30% too narrow, by our tests."], "values": {"filled_shells": {"Ta 5d": {"electrons_per_atom": 3.6, "centre_eV": null, "lower_mark_eV": null, "upper_mark_eV": -1.5}, "Se 4p": {"electrons_per_atom": 4.8, "centre_eV": -1.78, "lower_mark_eV": -3.3, "upper_mark_eV": -0.6}, "S 3p": {"electrons_per_atom": 4.8, "centre_eV": -2.25, "lower_mark_eV": -3.5, "upper_mark_eV": -0.8}}, "shares_within_0.3_eV_of_the_valence_band_top_percent": {"Se 4p": 75, "S 3p": 22, "Ta 5d": 1, "the rest": 2}, "shares_within_0.3_eV_of_the_conduction_band_bottom_percent": {"Ta 5d": 65, "S 3p": 11, "Se 4p": 7, "the rest": 17}, "shares_of_the_highest_filled_state_percent": {"Se 4p": 83, "S 3p": 17, "the rest": 1}, "shares_of_the_lowest_empty_state_percent": {"Ta 5d": 70, "S 3p": 8, "Se 4p": 2, "the rest": 20}}, "structure": {"cell": {"a": 9.432, "b": 10.893, "c": 7.479}, "sites": [["Na", "4a", 0, 0, 0], ["Na", "8b", 0.25, 0.25, 0.092], ["Ta", "4a", 0, 0, 0.5074], ["Se", "8c", 0, 0.1901, 0.3361], ["S", "8d", 0.1918, 0, 0.687]], "relaxed_in": "r²SCAN+rVV10", "starting_structure": "a calculated one, made by putting other elements into a structure from the Materials Project or the Crystallography Open Database and relaxing it with the learned potential PET-OMat"}, "ground_state": {"method": "r²SCAN+rVV10", "program": "our DFT code", "energy_above_hull_meV_per_atom": 16, "magnetic_order": "none"}, "notes_on_the_results": {"notes": ["Part of Ta 5d lies far down, among the s bands, which pull its lower mark down to −8.3 eV, and can pull its centre too, which comes out at −2.88 eV, so neither is given as a value."]}, "run_times": {"this_property": ["Our DFT code, r²SCAN+rVV10 single point with density of states (8 atoms, 5×5×5 k-mesh, 11×11×11 k-mesh for the density of states): 24 s on 16 vCPUs (Intel Xeon)."]}}